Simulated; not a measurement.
{"formula": "ScRuAl", "space_group": "I4mm", "property": "relaxed structure and formation energy", "method": {"name": "r²SCAN", "program": "dft", "known_error": "On alloys and other crystals with few anions or none in our tests, it missed measured formation enthalpies by 0.05 eV per atom and volumes by 1.5% on average. Its competing phases and elements may have used any of our builds. Put on one zero, their energies agreed within 0.13 meV per atom in nine of ten, but about one magnetic run in fifty ended in another state."}, "notes": ["A learned potential took the relaxation's first steps, and DFT finished it. No distortion of lower symmetry was looked for, except any that an order of spins or orbitals brings, so the crystal may be unstable against one.", "The hull is built from a list of measured and predicted phases of these elements, in the same method. Most of those were relaxed by a learned potential and then loosely by DFT, which in a few left the potential's cell as it was.", "In our tests the cohesive energies of 22 transition metals missed by 0.4 eV per atom on average, and a compound carries its elements' errors in proportion.", "The formation energy is relative to hcp Sc (ferromagnetic in r²SCAN, unlike the real metal; the moments lower that metal by about 40 meV per Sc atom), hcp Ru and fcc Al."], "caution": "Some of these results are doubtful; see the notes after them.", "structure": {"cell": {"a": 3.202, "c": 9.572}, "sites": [["Sc", "2a", 0, 0, 0], ["Ru", "2a", 0, 0, 0.3328], ["Al", "2a", 0, 0, 0.7034]], "relaxed_in": "r²SCAN", "before_relaxation": {"source": "a calculated one from the Open Quantum Materials Database", "space_group": "I4mm", "cell": {"a": 3.223, "c": 9.574}, "sites": [["Sc", "2a", 0, 0, 0], ["Ru", "2a", 0, 0, 0.333], ["Al", "2a", 0, 0, 0.7017]]}}, "values": {"formation_energy_eV_per_atom": -0.691, "energy_above_hull_meV_per_atom": 3, "cohesive_energy_eV_per_atom": 5.33, "band_gap_eV": 0.0, "states_at_fermi_level_per_eV_per_atom": 0.05, "unenhanced_sommerfeld_coefficient_mJ_per_K2_per_mol_of_atoms": 0.11, "density_g_per_cm3": 5.85, "volume_Å3_per_atom": 16.36, "magnetic_order": "none", "dimensions_of_bonding": 3, "is_polar": true, "nearest_neighbours_Å": {"Ru–Al": 2.58, "Sc–Ru": 2.77}, "neighbours": {"Sc": "5 Ru (4 at 2.77 and 1 at 3.19 Å), 5 Al (1 at 2.84 and 4 at 2.99 Å) and 4 Sc at 3.20 Å", "Ru": "4 Al at 2.58 Å, 5 Sc (4 at 2.77 and 1 at 3.19 Å) and 4 Ru at 3.20 Å", "Al": "4 Ru at 2.58 Å and 5 Sc (1 at 2.84 and 4 at 2.99 Å)"}, "shortest_distances_of_other_pairs_Å": {"Al–Al": 3.2}, "lowest_mixture_of_other_formulas": [{"formula": "Sc6Ru5Al7", "space_group": "P6_3/mcm", "share_of_atoms": 0.583, "formation_energy_eV_per_atom": -0.714, "structure_is_by_analogy": true}, {"formula": "Sc6Ru5Al", "space_group": "Immm", "share_of_atoms": 0.278, "formation_energy_eV_per_atom": -0.613, "structure_is_from": "Alexandria"}, {"formula": "Ru2Al3", "space_group": "I4/mmm", "share_of_atoms": 0.139, "formation_energy_eV_per_atom": -0.766, "structure_is_from": "the Materials Project"}], "energy_above_that_mixture_meV_per_atom": 3}, "notes_on_the_results": {"notes": ["The states at the Fermi level are averaged over about 0.1 eV. Its bands overlap so little that this average may be what gives it most of them, so they and the Sommerfeld coefficient are only rough.", "Another structure of this formula, one built by analogy with a form of ScFeAl, in space group Amm2, lies 93 meV per atom above the crystal.", "The relaxed crystal is itself among the listed phases, one from OQMD.", "No lower state came from starting with parallel spins.", "Any gap is under 0.05 eV, as the valence and conduction bands touch or nearly do.", "Its bands, in r²SCAN, touch or overlap only slightly, and that functional can close a real gap."]}, "run_times": {"relaxation_and_ground_state": ["The learned potential PET-MAD, first guess at the structure, which DFT may not use (3 atoms): 10 s on 4 vCPUs (Intel Xeon).", "r²SCAN single point, 4 runs (3 atoms): from 5 s (800 k-points, light settings) to 11 s (200 k-points, spin-polarised) on 4 vCPUs, summing to 27 s.", "r²SCAN relaxation (3 atoms, 800 k-points, 6 steps): 11 s on 4 vCPUs (Intel Xeon 6975P-C).", "r²SCAN relaxation (3 atoms, 4,608 k-points, 5 steps): 7 s on 16 vCPUs (AMD EPYC).", "r²SCAN single point with band energies, 4 runs (3 atoms, 864 k-points): from 4 s (bands at 21 k-points) to 12 s (bands at 1,238 k-points) on 4 vCPUs, summing to 32 s.", "Together these used 7.2 vCPU-minutes."]}}